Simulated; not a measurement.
{"formula": "Bi3(TeO6)(BO3)", "space_group": "P6_3", "property": "an insulator's gap by self-consistent GW, with excitons in the screening", "method": {"name": "QSGW with the vertex, starting from the crystal as relaxed in r²SCAN", "program": "VASP 6.6.1; our DFT code", "as_run": ["QSGW with the vertex, by VASP on top of our DFT code's G₀W₀, on the structure that r²SCAN relaxed in our DFT code, without spin–orbit coupling or phonons. Starting from HSE06, the levels and orbitals are iterated in both G and the screening, first plainly and then with the attraction between electrons and holes in the screening."], "by_quantity": ["band gap, least direct gap: QSGW with the vertex"], "in_general": "Quasiparticle self-consistent GW, with a vertex that adds the attraction between electrons and holes to its screening, and so removes most of plain QSGW's excess. A like method missed measured gaps by 0.3 eV on average over 101 crystals (Großmann and colleagues, 2025). Spin–orbit coupling and phonons, which both narrow gaps, are left out. Our DFT code calculates the first step and VASP the further cycles. Our own scripts extrapolate the first step in plane waves and k-points, add the cycles' change, corrected for their coarse mesh, and interpolate onto denser bands.", "caveats": ["The vertex's step is from 2 k-points, with 78 filled bands and 64 empty ones. The numerical error is about ±0.27 eV, its largest part from the vertex's bands and cycles."]}, "notes": ["QSGW with the vertex, by VASP on top of our DFT code's G₀W₀, on the structure that r²SCAN relaxed in our DFT code, without spin–orbit coupling or phonons. Starting from HSE06, the levels and orbitals are iterated in both G and the screening, first plainly and then with the attraction between electrons and holes in the screening.", "The attraction between electrons and holes makes the electrons screen more strongly, and that is what narrows the gap."], "values": {"band_gap_by_QSGW_with_the_vertex_in_eV": 5.12, "least_direct_gap_by_QSGW_with_the_vertex_in_eV": 5.24}, "structure": {"cell": {"a": 8.798, "c": 5.87}, "sites": [["Bi", "6c", 0.0491, 0.3466, 0], ["B", "2a", 0, 0, 0.1851], ["Te", "2b", "1/3", "2/3", 0.5275], ["O", "6c", 0.079, 0.1799, 0.6798], ["O", "6c", 0.1249, 0.5842, 0.7161], ["O", "6c", 0.2141, 0.7538, 0.3395]], "relaxed_in": "r²SCAN", "starting_structure": "a measured one from the Crystallography Open Database"}, "notes_on_the_results": {"notes": ["Band gap by QSGW with the vertex: 5.12 eV, indirect, from a point near k = (0, 0, 0.16) to Γ. At their nearest, the two edges' k-points lie 0.17 Å⁻¹ apart. The least direct gap is 5.24 eV, at a point near k = (0, 0, 0.1). Here k is in the reciprocal axes of the conventional cell.", "Between the two edge states HSE06 gives a gap of 4.03 eV, one step of GW from it gives 4.82, QSGW gives 5.53 and QSGW with the vertex gives 5.12.", "Spin–orbit coupling narrows r²SCAN's gap by 0.45 eV, which isn't included."], "on_the_method": {"uncertainty_of_the_calculation": {"band gap": "0.27 eV"}}}, "run_times": {"this_calculation": ["Our DFT code, G₀W₀@HSE06 quasiparticle energies with their ground state, 2 runs (28 atoms, 1,012 bands, 100 eV screening cutoff): 32 s (2×2×2 k-mesh) and 92 s (16 k-points) on 16 vCPUs.", "Our DFT code, G₀W₀@r²SCAN quasiparticle energies with their ground state, 2 runs (28 atoms, 2 k-points): 50 s (1,012 bands, 100 eV screening cutoff) and 55 s (1,103 bands, 105 eV screening cutoff) on 4 vCPUs (Intel Xeon).", "Our DFT code, G₀W₀@r²SCAN quasiparticle energies with their ground state (28 atoms, 2 k-points, 2,036 bands, 165 eV screening cutoff): 67 s on 16 vCPUs (AMD EPYC).", "Our DFT code, G₀W₀@r²SCAN quasiparticle energies with their ground state (28 atoms, 2 k-points, 3,888 bands, 260 eV screening cutoff): 81 s on 60 vCPUs (AMD EPYC).", "Our DFT code, r²SCAN single point with band energies, 3 runs (28 atoms, 36 k-points): from 14 s (bands at 2 k-points) to 37 s (bands at 4 k-points) on 4 vCPUs, summing to 81 s.", "Our DFT code, r²SCAN+SOC single point with band energies (28 atoms, 36 k-points, with a search for the band edges over many further k-points): 43 s on 16 vCPUs (Intel Xeon)."]}}